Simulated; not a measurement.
{"material": "amorphous SiO₂/largely crystalline HfO₂ with an oxide layer of 75% Sn and 25% La", "family": "dipole layers between amorphous silica and largely crystalline hafnia", "design": {"dopant": "Sn", "codopant": "La", "share": 25}, "added_cations_1e14_per_cm2": {"La": 1.81, "Sn": 5.44}, "method": "Learned potentials made this structure. NEP89 quenched the two films, and PET-MAD relaxed them, and then, with every mass set to 25 u, melted the middle of the stack at 5000 K, held it at 3200 K for 4.5 ps, cooled it to 1400 K in 9 ps and then to 100 K, and relaxed it. r²SCAN at 500 eV (PAW, Γ point, dipole correction) then relaxed it for up to 12 steps, towards 0.12 eV/Å. Atoms tagged 0 stayed where the potentials put them, and those tagged 2 moved as one body. The undoped stacks' and crystalline oxides' values were calculated beforehand in the DFT code, with the same PAW files. A threshold shift is the vacuum step of a blank, which is the same stack with a layer of HfO₂, less this stack's.", "check_against_measurements": "This method missed its check: for six elements, differences between mean shifts were 0.32 V off, where 0.25 was allowed and predicting no change gives 0.44. That supports a large change's direction, and not its size. The other quantities are unchecked. No measured shift was compared for Sn.", "limits": "There is no silicon channel, gate metal or fixed charge, and the layer was put at the interface by hand. The potentials have no explicit long-range electrostatics. PET-MAD's energies favour large dipoles more than r²SCAN's do, so it probably exaggerates differences between layers. The slab's free faces can set its gap. The melt's height is fixed by an assumed volume for each oxide, which the added thickness mostly repeats.", "note": "This is one small glass. Its step scatters from glass to glass by 0.6 to 1.2 V, depending on the layer, so only the mean of many is a prediction. A state's shares are as the DFT code divides it among the atoms, and another division would give other shares.", "zero_of_the_shifts": "The blank only adds HfO₂ to HfO₂, which should shift nothing, yet its vacuum step lies 0.26 ± 0.05 V from that of the stack with no layer, for an unknown cause. So the zero of these shifts is unsure by about that much, and those from the blank were mostly more negative than the measured ones. This layer's mean shift is negative from the blank and positive from the stack with no layer, so the calculation doesn't show which way it moves a threshold.", "threshold_shift_of_all_cells_V": {"mean": -0.218, "standard_error": 0.074, "cells": 124, "mean_from_the_stack_with_no_layer": 0.048}, "r2SCAN": {"vacuum_step_hafnia_less_silica_eV": 0.425, "slab_gap_eV": 1.8, "highest_filled_state_shares": {"O": 0.96, "Si": 0.0, "Hf": 0.04, "La": 0.0, "Sn": 0.0}, "lowest_empty_state_shares": {"O": 0.57, "Si": 0.04, "Hf": 0.01, "La": 0.0, "Sn": 0.37}, "threshold_shift_V": -1.199, "largest_force_left_eV_per_angstrom": 0.102, "dopants": {"La": {"effective_coordination_number": 5.25, "oxygen_bond_angstrom": 2.42, "share_of_its_oxygens_on_Si": 0.17, "share_of_its_oxygens_on_Hf": 0.83}, "Sn": {"effective_coordination_number": 5.15, "oxygen_bond_angstrom": 2.053, "share_of_its_oxygens_on_Si": 0.25, "share_of_its_oxygens_on_Hf": 0.79}}, "Si_O_Si_bridges": 43, "oxygens_on_one_Si": 10, "O_O_bonds": 0}, "structure_from_the_learned_potentials": {"cell_angstrom": [10.5, 10.5, 30.0], "elements": "O O O O O O Si O O O O Si O Si O O O O O O Si Si O O O Si O O Si Si O O Si O O O Si Si O O O Si O Si O Si O O O O O Si Si Si O O Si Si O Si O Si O Si O O O Si O O O Si O O O Hf O O O Hf Hf Hf O O O Hf Hf O O O O O O O O O O O Hf O O Hf O Hf O Hf O O Hf Hf O O Hf O O Hf Hf Hf O O O O O Hf Hf Hf O O O O O O Hf O O O Hf Hf O O Hf Hf O O La La O O Sn O O O O O Sn Sn Sn O O Sn Sn O O O O O O", "tags": "10001101011011010100010001101011110100110100101110011000110110110010001012112222121121221212222111111221211221212112211222212111121221121112221211111111111111111111111", "positions_angstrom": [[0.701, 5.074, 13.489], [0.661, 9.747, 8.424], [6.392, 0.08, 6.159], [7.056, 6.276, 8.049], [9.659, 1.538, 12.15], [6.71, 4.025, 9.792], [3.548, 4.322, 8.67], [1.538, 1.076, 13.205], [1.014, 5.761, 5.801], [1.8, 9.15, 10.815], [7.786, 10.209, 13.427], [2.032, 4.522, 6.1], [5.111, 6.511, 11.766], [6.532, 10.137, 10.051], [0.21, 8.219, 6.306], [8.824, 2.219, 9.728], [8.786, 9.761, 7.148], [3.793, 5.349, 9.868], [6.623, 9.384, 8.573], [3.448, 2.837, 9.318], [7.683, 5.137, 8.979], [5.831, 7.905, 12.242], [4.848, 4.446, 7.701], [6.923, 8.059, 6.223], [3.56, 4.6, 5.448], [10.237, 6.319, 9.818], [5.051, 3.704, 11.624], [0.083, 6.417, 8.212], [1.573, 10.244, 9.675], [8.781, 2.547, 8.173], [8.05, 10.425, 10.601], [2.954, 5.108, 12.304], [0.663, 8.378, 11.705], [5.053, 2.615, 16.696], [0.452, 0.403, 6.045], [1.208, 3.219, 11.71], [10.4, 6.648, 6.602], [6.131, 1.59, 6.726], [0.799, 5.46, 10.697], [10.132, 9.422, 12.431], [1.228, 3.154, 5.651], [1.387, 4.784, 12.064], [7.602, 1.926, 7.285], [0.953, 1.858, 6.612], [10.217, 7.744, 10.546], [5.069, 4.354, 6.094], [8.716, 5.765, 10.034], [5.892, 9.005, 11.011], [7.388, 2.333, 11.896], [2.431, 1.623, 7.221], [10.278, 2.245, 7.666], [0.864, 1.68, 11.918], [8.498, 1.399, 11.03], [3.51, 1.493, 8.414], [5.62, 2.829, 5.774], [5.017, 1.381, 7.88], [9.307, 9.495, 13.806], [6.171, 2.85, 10.814], [8.871, 6.285, 6.116], [4.278, 5.173, 11.408], [0.906, 1.015, 10.435], [7.275, 6.494, 6.457], [7.21, 7.443, 12.928], [10.11, 4.629, 14.594], [2.263, 4.556, 7.712], [8.531, 4.134, 8.041], [5.918, 1.261, 10.246], [10.399, 9.663, 6.978], [6.222, 5.468, 5.702], [3.064, 0.186, 9.223], [1.468, 7.599, 12.815], [7.186, 9.444, 7.038], [7.707, 1.122, 21.002], [4.001, 10.203, 24.54], [3.919, 8.871, 20.04], [9.246, 7.338, 20.15], [9.238, 2.556, 22.538], [7.497, 7.763, 24.494], [7.503, 10.205, 24.542], [5.748, 3.804, 24.122], [4.56, 0.174, 19.376], [7.5, 1.145, 23.017], [3.485, 9.797, 17.78], [9.574, 9.19, 19.839], [3.999, 2.51, 24.49], [3.682, 0.978, 16.555], [4.004, 6.39, 23.016], [9.25, 0.026, 22.729], [5.917, 1.89, 19.227], [3.998, 4.953, 24.548], [7.958, 3.66, 17.346], [2.244, 2.55, 22.537], [0.504, 4.95, 24.552], [9.245, 7.804, 22.537], [5.752, 0.027, 22.725], [5.564, 7.32, 18.361], [6.862, 5.98, 16.224], [9.377, 8.155, 14.656], [5.604, 3.361, 20.48], [1.48, 3.82, 18.648], [8.229, 7.493, 18.256], [5.753, 9.055, 24.115], [5.746, 2.553, 22.534], [3.656, 7.822, 17.892], [7.498, 4.954, 24.552], [9.197, 0.625, 19.938], [0.069, 4.848, 16.124], [0.494, 2.508, 24.493], [9.247, 3.804, 24.127], [5.506, 7.739, 20.457], [5.752, 5.274, 22.732], [3.88, 1.287, 20.916], [7.5, 6.393, 23.022], [4.018, 6.379, 20.93], [7.416, 6.822, 20.82], [2.254, 9.052, 24.115], [0.504, 6.387, 23.02], [7.786, 6.928, 14.755], [2.554, 6.319, 18.583], [2.26, 7.799, 22.53], [7.493, 2.511, 24.495], [4.007, 7.76, 24.488], [9.252, 5.278, 22.74], [2.178, 5.486, 20.345], [4.0, 1.141, 23.015], [2.096, 2.352, 20.252], [0.486, 6.556, 20.865], [4.337, 0.266, 14.758], [0.559, 1.12, 20.828], [0.509, 7.758, 24.487], [8.206, 0.436, 18.025], [2.252, 5.272, 22.73], [9.251, 9.056, 24.12], [3.448, 7.414, 16.022], [5.726, 0.145, 17.219], [0.502, 10.199, 24.546], [7.221, 5.566, 18.072], [0.992, 1.537, 15.256], [5.635, 4.623, 18.824], [2.248, 0.024, 22.726], [0.499, 1.14, 23.019], [2.25, 3.803, 24.122], [7.029, 1.486, 15.24], [5.753, 7.802, 22.53], [2.765, 8.75, 14.347], [3.517, 4.146, 17.443], [8.707, 5.28, 14.222], [1.968, 10.448, 15.79], [10.1, 3.687, 17.742], [0.781, 3.969, 21.022], [7.376, 4.091, 20.907], [2.561, 2.586, 15.879], [9.22, 5.266, 19.107], [10.398, 1.99, 16.806], [6.842, 1.954, 17.384], [6.128, 10.083, 14.722], [8.5, 1.711, 13.998], [3.527, 3.886, 20.332], [9.955, 2.991, 14.318], [7.168, 9.162, 17.852], [9.306, 3.889, 20.816], [7.005, 8.71, 15.843], [9.798, 0.293, 14.68], [9.452, 2.574, 19.322], [5.075, 8.684, 13.459], [6.35, 9.5, 19.675], [3.145, 1.672, 18.537]]}, "structure_after_r2SCAN": {"cell_angstrom": [10.5, 10.5, 30.0], "elements": "O O O O O O Si O O O O Si O Si O O O O O O Si Si O O O Si O O Si Si O O Si O O O Si Si O O O Si O Si O Si O O O O O Si Si Si O O Si Si O Si O Si O Si O O O Si O O O Si O O O Hf O O O Hf Hf Hf O O O Hf Hf O O O O O O O O O O O Hf O O Hf O Hf O Hf O O Hf Hf O O Hf O O Hf Hf Hf O O O O O Hf Hf Hf O O O O O O Hf O O O Hf Hf O O Hf Hf O O La La O O Sn O O O O O Sn Sn Sn O O Sn Sn O O O O O O", "tags": "10001101011011010100010001101011110100110100101110011000110110110010001012112222121121221212222111111221211221212112211222212111121221121112221211111111111111111111111", "positions_angstrom": [[0.598, 5.098, 13.454], [0.661, 9.747, 8.424], [6.392, 0.08, 6.159], [7.056, 6.276, 8.049], [9.601, 1.485, 12.139], [6.701, 4.021, 9.773], [3.548, 4.322, 8.67], [1.482, 1.083, 13.192], [1.014, 5.761, 5.801], [1.782, 9.143, 10.811], [7.728, 10.189, 13.412], [2.032, 4.522, 6.1], [4.979, 6.531, 11.779], [6.482, 10.128, 10.057], [0.21, 8.219, 6.306], [8.806, 2.179, 9.715], [8.786, 9.761, 7.148], [3.754, 5.354, 9.862], [6.623, 9.384, 8.573], [3.448, 2.837, 9.318], [7.683, 5.137, 8.979], [5.745, 7.905, 12.234], [4.848, 4.446, 7.701], [6.923, 8.059, 6.223], [3.56, 4.6, 5.448], [10.227, 6.323, 9.815], [5.023, 3.718, 11.597], [0.083, 6.417, 8.212], [1.57, 10.244, 9.68], [8.781, 2.547, 8.173], [7.993, 10.407, 10.611], [2.888, 5.016, 12.299], [0.644, 8.37, 11.702], [4.976, 2.628, 16.637], [0.452, 0.403, 6.045], [1.065, 3.219, 11.685], [10.4, 6.648, 6.602], [6.131, 1.59, 6.726], [0.794, 5.458, 10.664], [10.109, 9.392, 12.447], [1.228, 3.154, 5.651], [1.309, 4.77, 12.054], [7.602, 1.926, 7.285], [0.953, 1.858, 6.612], [10.2, 7.748, 10.533], [5.069, 4.354, 6.094], [8.711, 5.763, 10.032], [5.807, 8.996, 10.989], [7.35, 2.343, 11.873], [2.431, 1.623, 7.221], [10.278, 2.245, 7.666], [0.794, 1.67, 11.907], [8.44, 1.384, 11.024], [3.51, 1.493, 8.414], [5.62, 2.829, 5.774], [5.017, 1.381, 7.88], [9.239, 9.463, 13.798], [6.143, 2.856, 10.802], [8.871, 6.285, 6.116], [4.209, 5.163, 11.413], [0.891, 1.012, 10.424], [7.275, 6.494, 6.457], [7.128, 7.404, 12.872], [9.995, 4.636, 14.545], [2.263, 4.556, 7.712], [8.531, 4.134, 8.041], [5.874, 1.258, 10.236], [10.399, 9.663, 6.978], [6.222, 5.468, 5.702], [3.064, 0.186, 9.223], [1.46, 7.564, 12.778], [7.186, 9.444, 7.038], [7.586, 1.119, 20.951], [3.876, 10.213, 24.494], [3.812, 8.882, 20.006], [9.139, 7.352, 20.112], [9.112, 2.566, 22.492], [7.372, 7.772, 24.448], [7.378, 10.215, 24.496], [5.623, 3.814, 24.076], [4.447, 0.178, 19.351], [7.375, 1.155, 22.971], [3.438, 9.801, 17.724], [9.468, 9.195, 19.76], [3.874, 2.52, 24.443], [3.609, 0.999, 16.525], [3.878, 6.4, 22.97], [9.125, 0.036, 22.682], [5.803, 1.894, 19.188], [3.873, 4.963, 24.502], [7.845, 3.688, 17.319], [2.118, 2.56, 22.491], [0.378, 4.96, 24.506], [9.12, 7.814, 22.49], [5.627, 0.037, 22.679], [5.441, 7.266, 18.339], [6.768, 5.976, 16.194], [9.282, 8.111, 14.627], [5.48, 3.361, 20.446], [1.358, 3.819, 18.593], [8.119, 7.507, 18.204], [5.628, 9.065, 24.068], [5.621, 2.563, 22.488], [3.555, 7.828, 17.886], [7.373, 4.964, 24.506], [9.092, 0.632, 19.916], [-0.071, 4.879, 16.075], [0.368, 2.518, 24.446], [9.122, 3.814, 24.08], [5.399, 7.734, 20.429], [5.627, 5.284, 22.686], [3.753, 1.305, 20.867], [7.375, 6.403, 22.976], [3.912, 6.385, 20.877], [7.296, 6.828, 20.758], [2.129, 9.062, 24.069], [0.379, 6.397, 22.974], [7.678, 6.907, 14.721], [2.431, 6.333, 18.544], [2.134, 7.809, 22.484], [7.368, 2.521, 24.449], [3.882, 7.77, 24.442], [9.126, 5.287, 22.694], [2.063, 5.512, 20.315], [3.875, 1.151, 22.968], [1.976, 2.368, 20.212], [0.371, 6.574, 20.814], [4.269, 0.282, 14.708], [0.446, 1.131, 20.784], [0.384, 7.768, 24.44], [8.115, 0.463, 17.983], [2.127, 5.282, 22.684], [9.126, 9.066, 24.074], [3.383, 7.432, 16.008], [5.666, 0.156, 17.132], [0.376, 10.209, 24.499], [7.091, 5.588, 18.063], [0.925, 1.556, 15.237], [5.516, 4.602, 18.775], [2.123, 0.034, 22.68], [0.374, 1.15, 22.973], [2.124, 3.813, 24.076], [6.971, 1.491, 15.205], [5.628, 7.812, 22.484], [2.706, 8.767, 14.346], [3.416, 4.167, 17.421], [8.583, 5.258, 14.159], [1.892, 10.469, 15.781], [9.983, 3.718, 17.708], [0.657, 3.978, 20.978], [7.256, 4.1, 20.841], [2.479, 2.605, 15.829], [9.108, 5.284, 19.062], [10.26, 2.039, 16.721], [6.75, 1.984, 17.363], [6.061, 10.105, 14.734], [8.465, 1.68, 14.006], [3.401, 3.901, 20.278], [9.886, 2.999, 14.235], [7.099, 9.195, 17.823], [9.185, 3.888, 20.774], [6.931, 8.708, 15.815], [9.74, 0.255, 14.674], [9.335, 2.578, 19.276], [5.022, 8.69, 13.457], [6.233, 9.495, 19.611], [3.05, 1.681, 18.477]]}, "run_times": ["melt and quench of 2 cells with the learned potential PET-MAD, 64 runs (167 atoms): 2,199 to 6,487 s each on 4 vCPUs (AMD EPYC, Intel Xeon).", "r²SCAN relaxation, 127 runs (167 atoms): 126 to 1,233 s each on 16 vCPUs (AMD EPYC, Intel Xeon).", "HSE06 single point, 4 runs (167 atoms): 661 to 1,401 s each on 16 vCPUs (AMD EPYC, Intel Xeon)."]}